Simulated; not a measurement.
{"formula": "La(OH)2I", "space_group": "P2_1/m", "property": "orbital make-up of the electronic states", "method": {"name": "r²SCAN, with Löwdin's projections of the states", "program": "our DFT code", "known_error": "In our tests on 61 crystals, our DFT code and VASP agreed within 0.05 eV on a centre and 1 point on a share nine times in ten, but another choice of orbitals often changes a share by 10 to 60% of itself, and typically moves a centre by 0.1 eV, or by 0.3 for an early metal's d and 0.7 for a metal's p."}, "notes": ["Our DFT code projects the states on free atoms' orbitals, made orthogonal by Löwdin's method, and our own script averages over energy, so counts and shares are approximate.", "A shell's centre is the mean energy of the middle 80% of its filled states, over all its element's atoms, and its marks are the means around their 10% and 90% points. Its count includes its share of the bonds, so a formally empty shell has one too.", "What a shell has below the lowest energy that is counted, as in the 2s bands of N, O and F, is left out, so its count can be short.", "Energies are from the valence-band top, and states are counted down to −12 eV. A shell may have gaps between its marks, so its centre is a mean and needn't be a level. Weight in a distant band can pull a mark far out, and the centre too.", "The shares of the highest filled and the lowest empty state are means over any states that are degenerate with them. Those within 0.3 eV can differ, since a flatter band nearby can outweigh that state.", "The rest of the states lies in shells that aren't named, such as most elements' outer s, or in no orbital, as between the atoms. Most metals' empty p shells aren't projected on, so their neighbours' counts and shares take in part of that weight.", "The d shell of La is wide enough to take in part of the neighbours' states, so its weight in the filled states can be too high.", "The f shell of La is empty in the free atom, so its count is mixed in from other states, and its weight in the filled states depends much on the projection.", "r²SCAN puts the empty f levels of La too low, so their share of the lowest empty states can be too high.", "These states are calculated without spin–orbit coupling, which would split I 5p.", "The remaining notes are on the crystal's structure and ground state.", "The gap in r²SCAN is typically 20 to 30% too narrow, by our tests.", "With spin–orbit coupling a gap in r²SCAN is usually too narrow, so it needn't be nearer the real one than the gap without."], "structure": {"cell": {"a": 6.574, "b": 4.114, "c": 7.638, "beta": 113.27}, "sites": [["La", "2e", 0.1961, 0.25, 0.3904], ["O", "2e", 0.0637, 0.25, 0.6492], ["O", "2e", 0.6036, 0.25, 0.4341], ["H", "2e", 0.1772, 0.25, 0.7774], ["H", "2e", 0.5992, 0.25, 0.3059], ["I", "2e", 0.7233, 0.25, 0.936]], "relaxed_in": "r²SCAN", "starting_structure": "a calculated one, made by putting other elements into a structure from the Materials Project or the Crystallography Open Database and relaxing it with the learned potential PET-OMat"}, "values": {"filled_shells": {"La 5d": {"electrons_per_atom": 1.2, "centre_eV": -3.69, "lower_mark_eV": -7.6, "upper_mark_eV": -1.5}, "La 4f": {"electrons_per_atom": 0.2, "centre_eV": -2.81, "lower_mark_eV": -5.7, "upper_mark_eV": -1.1}, "O 2p": {"electrons_per_atom": 4.9, "centre_eV": -3.87, "lower_mark_eV": -6.6, "upper_mark_eV": -2.2}, "H 1s": {"electrons_per_atom": 0.3, "centre_eV": -6.51, "lower_mark_eV": -6.8, "upper_mark_eV": -5.4}, "I 5p": {"electrons_per_atom": 5.4, "centre_eV": -1.57, "lower_mark_eV": -2.9, "upper_mark_eV": -0.5}}, "shares_within_0.3_eV_of_the_valence_band_top_percent": {"I 5p": 91, "O 2p": 4, "La 5d": 2, "La 4f": 1, "the rest": 1}, "shares_within_0.3_eV_of_the_conduction_band_bottom_percent": {"La 4f": 89, "La 5d": 8, "H 1s": 1, "the rest": 2}, "shares_of_the_highest_filled_state_percent": {"I 5p": 91, "O 2p": 5, "La 5d": 1, "La 4f": 1, "the rest": 2}, "shares_of_the_lowest_empty_state_percent": {"La 4f": 48, "La 5d": 38, "H 1s": 2, "O 2p": 1, "the rest": 10}}, "ground_state": {"method": "r²SCAN", "program": "our DFT code", "energy_above_hull_meV_per_atom": 0, "magnetic_order": "none"}, "run_times": {"this_property": ["Our DFT code, r²SCAN single point with density of states (12 atoms, 96 k-points, 1,008-point k-mesh for the density of states): 25 s on 16 vCPUs (Intel Xeon)."]}}